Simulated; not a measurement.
{"series": "Si on In in InN", "what_changes": "the dopant's concentration, and with it the shape of its ordered array", "about": "These values are gathered from the members' own records, and the series may have further members that aren't given here. A pair of members is compared in the methods that have both. The methods disagree on it if two put it in opposite orders, each by more than any stated margin, and it's otherwise too close to tell if one is within that margin. Signs are counted likewise. A percentage is null where the mean size is within the margin. Agreement between methods doesn't show that they're right.", "quantities": [{"quantity": "free electrons for each dopant, with holes negative", "methods_and_checks": ["Plane-wave PAW calculations in VASP 6.6.1 (our patched build) of ordered supercells with the undoped lattice, on r²SCAN's structures (with rVV10 in a layered host), with no spin–orbit coupling. Our own script unfolds their bands onto the host's."], "members": [{"member": "1.39% of the In sites (4.5×10²⁰ cm⁻³)", "note": "In r²SCAN a band edge isn't well defined.", "r²SCAN": 1.0, "TASK": 1.0, "LAK": 1.0}, {"member": "2.78% of the In sites (8.9×10²⁰ cm⁻³)", "note": "In r²SCAN a band edge isn't well defined.", "HSE06": 1.0, "r²SCAN": 1.0, "TASK": 1.0, "LAK": 1.0}, {"member": "6.25% of the In sites (2.0×10²¹ cm⁻³)", "note": "In r²SCAN a band edge isn't well defined.", "HSE06": 1.0, "r²SCAN": 1.0, "TASK": 1.0, "LAK": 1.0}], "agreement": {"margin": 0.15, "all methods": {"on_each_member's_sign": {"agree": 3, "disagree": 0}, "on_each_pair's_order": {"agree": 0, "disagree": 0, "too_close_to_tell": 3}}, "TASK against r²SCAN": {"on_each_member's_sign": {"agree": 3, "disagree": 0}, "on_each_pair's_order": {"agree": 0, "disagree": 0, "too_close_to_tell": 3}, "mean_difference": 0.0, "mean_absolute_difference_as_percent_of_the_mean_size": 0.0, "mean_absolute_difference_in_changes_between_members_as_percent_of_their_mean_size": null}, "LAK against r²SCAN": {"on_each_member's_sign": {"agree": 3, "disagree": 0}, "on_each_pair's_order": {"agree": 0, "disagree": 0, "too_close_to_tell": 3}, "mean_difference": 0.0, "mean_absolute_difference_as_percent_of_the_mean_size": 0.0, "mean_absolute_difference_in_changes_between_members_as_percent_of_their_mean_size": null}, "HSE06 against r²SCAN": {"on_each_member's_sign": {"agree": 2, "disagree": 0}, "on_each_pair's_order": {"agree": 0, "disagree": 0, "too_close_to_tell": 1}, "mean_difference": 0.0, "mean_absolute_difference_as_percent_of_the_mean_size": 0.0, "mean_absolute_difference_in_changes_between_members_as_percent_of_their_mean_size": null}}}, {"quantity": "the change in the gap between the host's band edges, at the undoped lattice, in eV", "methods_and_checks": ["Plane-wave PAW calculations in VASP 6.6.1 (our patched build) of ordered supercells with the undoped lattice, on r²SCAN's structures (with rVV10 in a layered host), with no spin–orbit coupling. Our own script unfolds their bands onto the host's. None of these functionals has the carriers' dynamical screening, which narrows a real doped crystal's gap, and only the hybrid has part of their exchange. The gap's narrowing by carriers missed our check: for Si in β-Ga₂O₃ and Zn in GaAs, HSE06 gave only about 12% of that inferred from measurements, and the meta-GGAs about 5%. For 11 isovalent dopants in tetrahedral hosts and In₂O₃, HSE06's change of gap, with the lattice free, always had the measured sign, and a median error of 0.02 eV, or 18% (15 to 34% in the meta-GGAs). It missed our check on the differences between one host's dopants. The array's shape matters. For 147 dopants in two shapes of cell, scaled to one concentration, r²SCAN's change of gap differed by a median of 0.012 eV (28% of it), and for one in ten by over 0.04 eV, or more than its own size. The edges are the host's own, at Γ and at Γ, and each is the mean of any states that the dopant splits, at one k-point of the cell. Its own states, a split-off one or another valley may lie further into the gap."], "members": [{"member": "1.39% of the In sites (4.5×10²⁰ cm⁻³)", "note": "In r²SCAN a band edge isn't well defined.", "TASK": -0.009, "LAK": -0.005}, {"member": "2.78% of the In sites (8.9×10²⁰ cm⁻³)", "note": "In r²SCAN a band edge isn't well defined.", "HSE06": -0.079, "TASK": -0.037, "LAK": -0.029}, {"member": "6.25% of the In sites (2.0×10²¹ cm⁻³)", "note": "In r²SCAN a band edge isn't well defined.", "HSE06": -0.228, "TASK": -0.151, "LAK": -0.129}], "agreement": {"margin": 0.01, "all methods": {"on_each_member's_sign": {"agree": 2, "disagree": 0, "too_close_to_tell": 1}, "on_each_pair's_order": {"agree": 3, "disagree": 0}}, "LAK against TASK": {"on_each_member's_sign": {"agree": 2, "disagree": 0, "too_close_to_tell": 1}, "on_each_pair's_order": {"agree": 3, "disagree": 0}, "mean_difference": 0.0113, "mean_absolute_difference_as_percent_of_the_mean_size": 17.3, "mean_absolute_difference_in_changes_between_members_as_percent_of_their_mean_size": 12.7}, "HSE06 against TASK": {"on_each_member's_sign": {"agree": 2, "disagree": 0}, "on_each_pair's_order": {"agree": 1, "disagree": 0}, "mean_difference": -0.0595, "mean_absolute_difference_as_percent_of_the_mean_size": 63.3, "mean_absolute_difference_in_changes_between_members_as_percent_of_their_mean_size": 30.7}}}, {"quantity": "the Fermi level's depth into the conduction band, in eV", "methods_and_checks": ["Plane-wave PAW calculations in VASP 6.6.1 (our patched build) of ordered supercells with the undoped lattice, on r²SCAN's structures (with rVV10 in a layered host), with no spin–orbit coupling. Our own script unfolds their bands onto the host's. The rise of the absorption edge, or of the Fermi level over the valence edge, missed our check: for 10 donors in oxides and GaN, HSE06's was always above the measured one, by a median of 0.24 eV, or 82%, and the meta-GGAs' by 0.23 to 0.29 eV. It had the right order in 39 of the 41 pairs of one lab's samples that differ by over 0.05 eV. Between two shapes of cell, for 120 donors and acceptors in r²SCAN, the dopant's effect on the Fermi level differed by a median of 0.006 eV (2% of its depth), and for one in ten by over 0.04 eV (9%). Its effect on the mass differed by under 4% of the mass for nine in ten."], "members": [{"member": "1.39% of the In sites (4.5×10²⁰ cm⁻³)", "note": "In r²SCAN a band edge isn't well defined.", "TASK": 1.164, "LAK": 1.168}, {"member": "2.78% of the In sites (8.9×10²⁰ cm⁻³)", "note": "In r²SCAN a band edge isn't well defined.", "HSE06": 1.564, "TASK": 1.51, "LAK": 1.496}, {"member": "6.25% of the In sites (2.0×10²¹ cm⁻³)", "note": "In r²SCAN a band edge isn't well defined.", "HSE06": 2.057, "TASK": 1.965, "LAK": 1.922}], "agreement": {"margin": 0.03, "all methods": {"on_each_member's_sign": {"agree": 3, "disagree": 0}, "on_each_pair's_order": {"agree": 3, "disagree": 0}}, "LAK against TASK": {"on_each_member's_sign": {"agree": 3, "disagree": 0}, "on_each_pair's_order": {"agree": 3, "disagree": 0}, "mean_difference": -0.0177, "mean_absolute_difference_as_percent_of_the_mean_size": 1.3, "mean_absolute_difference_in_changes_between_members_as_percent_of_their_mean_size": 5.9}, "HSE06 against TASK": {"on_each_member's_sign": {"agree": 2, "disagree": 0}, "on_each_pair's_order": {"agree": 1, "disagree": 0}, "mean_difference": 0.073, "mean_absolute_difference_as_percent_of_the_mean_size": 4.2, "mean_absolute_difference_in_changes_between_members_as_percent_of_their_mean_size": 8.4}}}, {"quantity": "the electrons' optical mass, in free electron masses", "methods_and_checks": ["Plane-wave PAW calculations in VASP 6.6.1 (our patched build) of ordered supercells with the undoped lattice, on r²SCAN's structures (with rVV10 in a layered host), with no spin–orbit coupling. Our own script unfolds their bands onto the host's. The masses missed our check against measured plasma energies: for 10 pairs of host and dopant, HSE06's median error was 32%, and the meta-GGAs' 19 to 34%. In HSE06, Mo in In₂O₃ got no mass, and counts as a miss. P in Ge was within 1%, Sn in In₂O₃ about 10% too light, C in GaAs 45% too heavy, and Nb in SrTiO₃ 65% too light. Two labs' masses for Al in ZnO themselves differ by a factor of 1.8. Between two shapes of cell, for 120 donors and acceptors in r²SCAN, the dopant's effect on the Fermi level differed by a median of 0.006 eV (2% of its depth), and for one in ten by over 0.04 eV (9%). Its effect on the mass differed by under 4% of the mass for nine in ten."], "members": [{"member": "1.39% of the In sites (4.5×10²⁰ cm⁻³)", "note": "In r²SCAN a band edge isn't well defined.", "r²SCAN": 0.335, "TASK": 0.309, "LAK": 0.327}, {"member": "2.78% of the In sites (8.9×10²⁰ cm⁻³)", "note": "In r²SCAN a band edge isn't well defined.", "HSE06": 0.384, "r²SCAN": 0.431, "TASK": 0.395, "LAK": 0.418}, {"member": "6.25% of the In sites (2.0×10²¹ cm⁻³)", "note": "In r²SCAN a band edge isn't well defined.", "HSE06": 0.552, "r²SCAN": 0.622, "TASK": 0.57, "LAK": 0.606}], "agreement": {"margin": 0.04, "all methods": {"on_each_member's_sign": {"agree": 3, "disagree": 0}, "on_each_pair's_order": {"agree": 3, "disagree": 0}}, "TASK against r²SCAN": {"on_each_member's_sign": {"agree": 3, "disagree": 0}, "on_each_pair's_order": {"agree": 3, "disagree": 0}, "mean_difference": -0.038, "mean_absolute_difference_as_percent_of_the_mean_size": 8.2, "mean_absolute_difference_in_changes_between_members_as_percent_of_their_mean_size": 9.1}, "LAK against r²SCAN": {"on_each_member's_sign": {"agree": 3, "disagree": 0}, "on_each_pair's_order": {"agree": 3, "disagree": 0}, "mean_difference": -0.0123, "mean_absolute_difference_as_percent_of_the_mean_size": 2.7, "mean_absolute_difference_in_changes_between_members_as_percent_of_their_mean_size": 2.8}, "HSE06 against r²SCAN": {"on_each_member's_sign": {"agree": 2, "disagree": 0}, "on_each_pair's_order": {"agree": 1, "disagree": 0}, "mean_difference": -0.0585, "mean_absolute_difference_as_percent_of_the_mean_size": 11.1, "mean_absolute_difference_in_changes_between_members_as_percent_of_their_mean_size": 12.0}}}, {"quantity": "the electrons' optical mass over that of the undoped host's rigid bands with as many, less one, in %", "methods_and_checks": ["Plane-wave PAW calculations in VASP 6.6.1 (our patched build) of ordered supercells with the undoped lattice, on r²SCAN's structures (with rVV10 in a layered host), with no spin–orbit coupling. Our own script unfolds their bands onto the host's. Between two shapes of cell, for 120 donors and acceptors in r²SCAN, the dopant's effect on the Fermi level differed by a median of 0.006 eV (2% of its depth), and for one in ten by over 0.04 eV (9%). Its effect on the mass differed by under 4% of the mass for nine in ten."], "members": [{"member": "1.39% of the In sites (4.5×10²⁰ cm⁻³)", "note": "In r²SCAN a band edge isn't well defined.", "r²SCAN": 1.0, "TASK": 1.0, "LAK": 1.0}, {"member": "2.78% of the In sites (8.9×10²⁰ cm⁻³)", "note": "In r²SCAN a band edge isn't well defined.", "HSE06": 0.0, "r²SCAN": 1.0, "TASK": 1.0, "LAK": 1.0}, {"member": "6.25% of the In sites (2.0×10²¹ cm⁻³)", "note": "In r²SCAN a band edge isn't well defined.", "HSE06": 6.0, "r²SCAN": 8.0, "TASK": 9.0, "LAK": 9.0}], "agreement": {"margin": 8.0, "all methods": {"on_each_member's_sign": {"agree": 0, "disagree": 0, "too_close_to_tell": 3}, "on_each_pair's_order": {"agree": 0, "disagree": 0, "too_close_to_tell": 3}}, "TASK against r²SCAN": {"on_each_member's_sign": {"agree": 0, "disagree": 0, "too_close_to_tell": 3}, "on_each_pair's_order": {"agree": 0, "disagree": 0, "too_close_to_tell": 3}, "mean_difference": 0.333, "mean_absolute_difference_as_percent_of_the_mean_size": null, "mean_absolute_difference_in_changes_between_members_as_percent_of_their_mean_size": null}, "LAK against r²SCAN": {"on_each_member's_sign": {"agree": 0, "disagree": 0, "too_close_to_tell": 3}, "on_each_pair's_order": {"agree": 0, "disagree": 0, "too_close_to_tell": 3}, "mean_difference": 0.333, "mean_absolute_difference_as_percent_of_the_mean_size": null, "mean_absolute_difference_in_changes_between_members_as_percent_of_their_mean_size": null}, "HSE06 against r²SCAN": {"on_each_member's_sign": {"agree": 0, "disagree": 0, "too_close_to_tell": 2}, "on_each_pair's_order": {"agree": 0, "disagree": 0, "too_close_to_tell": 1}, "mean_difference": -1.5, "mean_absolute_difference_as_percent_of_the_mean_size": null, "mean_absolute_difference_in_changes_between_members_as_percent_of_their_mean_size": null}}}, {"quantity": "the rise of the vertical absorption edge with electrons, at the undoped lattice, in eV", "methods_and_checks": ["Plane-wave PAW calculations in VASP 6.6.1 (our patched build) of ordered supercells with the undoped lattice, on r²SCAN's structures (with rVV10 in a layered host), with no spin–orbit coupling. Our own script unfolds their bands onto the host's. None of these functionals has the carriers' dynamical screening, which narrows a real doped crystal's gap, and only the hybrid has part of their exchange. The rise of the absorption edge, or of the Fermi level over the valence edge, missed our check: for 10 donors in oxides and GaN, HSE06's was always above the measured one, by a median of 0.24 eV, or 82%, and the meta-GGAs' by 0.23 to 0.29 eV. It had the right order in 39 of the 41 pairs of one lab's samples that differ by over 0.05 eV."], "members": [{"member": "1.39% of the In sites (4.5×10²⁰ cm⁻³)", "note": "In r²SCAN a band edge isn't well defined.", "r²SCAN": 1.343, "TASK": 1.258, "LAK": 1.261}, {"member": "2.78% of the In sites (8.9×10²⁰ cm⁻³)", "note": "In r²SCAN a band edge isn't well defined.", "HSE06": 1.652, "r²SCAN": 1.697, "TASK": 1.633, "LAK": 1.619}, {"member": "6.25% of the In sites (2.0×10²¹ cm⁻³)", "note": "In r²SCAN a band edge isn't well defined.", "HSE06": 2.113, "r²SCAN": 2.138, "TASK": 2.085, "LAK": 2.053}], "agreement": {"margin": 0.03, "all methods": {"on_each_member's_sign": {"agree": 3, "disagree": 0}, "on_each_pair's_order": {"agree": 3, "disagree": 0}}, "TASK against r²SCAN": {"on_each_member's_sign": {"agree": 3, "disagree": 0}, "on_each_pair's_order": {"agree": 3, "disagree": 0}, "mean_difference": -0.0673, "mean_absolute_difference_as_percent_of_the_mean_size": 3.9, "mean_absolute_difference_in_changes_between_members_as_percent_of_their_mean_size": 4.0}, "LAK against r²SCAN": {"on_each_member's_sign": {"agree": 3, "disagree": 0}, "on_each_pair's_order": {"agree": 3, "disagree": 0}, "mean_difference": -0.0817, "mean_absolute_difference_as_percent_of_the_mean_size": 4.7, "mean_absolute_difference_in_changes_between_members_as_percent_of_their_mean_size": 0.9}, "HSE06 against r²SCAN": {"on_each_member's_sign": {"agree": 2, "disagree": 0}, "on_each_pair's_order": {"agree": 1, "disagree": 0}, "mean_difference": -0.035, "mean_absolute_difference_as_percent_of_the_mean_size": 1.8, "mean_absolute_difference_in_changes_between_members_as_percent_of_their_mean_size": 4.5}}}, {"quantity": "the lattice's mean linear strain over the dopants' density, in Å³", "methods_and_checks": ["r²SCAN in VASP 6.6.1 (our patched build): the stress of an ordered supercell, relaxed at the undoped lattice, over the host's stiffness. Against measured lattices, for 17 dopants in Si, Ge, diamond, GaAs, GaSb and two oxides, the median error in the strain over the dopants' density was 0.25 Å³, or 9%, with every sign right, which passed our check. In those oxides, Nb's in SrTiO₃ was 1% too large, and Sn's in In₂O₃ 37% too small. It has no layered host."], "members": [{"member": "1.39% of the In sites (4.5×10²⁰ cm⁻³)", "note": "In r²SCAN a band edge isn't well defined.", "r²SCAN": -4.51}, {"member": "2.78% of the In sites (8.9×10²⁰ cm⁻³)", "note": "In r²SCAN a band edge isn't well defined.", "r²SCAN": -4.46}, {"member": "6.25% of the In sites (2.0×10²¹ cm⁻³)", "note": "In r²SCAN a band edge isn't well defined.", "r²SCAN": -4.26}]}]}